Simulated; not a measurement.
{"formula": "BeSiAsP", "space_group": "Cc", "property": "Bader charges", "method": {"name": "r²SCAN, with Bader's analysis of the density", "program": "our DFT code", "known_error": "In our tests on over 100 crystals, our DFT code's and VASP's mean charges of an element differed by 0.01 e in the median, and by about 0.3 e at most, in perchlorates, where our DFT code's match a calculation with all the electrons."}, "notes": ["A Bader charge is not an oxidation state: in a salt it's usually smaller, and in an alloy it also counts how the atoms share the space.", "Our own script averages the atoms' charges, and gives any maximum of the density on a bond between two like atoms of a non-metal or metalloid to those atoms.", "The remaining notes are on the crystal's structure and ground state.", "The gap in r²SCAN is typically 20 to 30% too narrow, by our tests."], "values": {"mean_charges_e": {"Be": 1.59, "Si": 1.78, "As": -1.49, "P": -1.88}, "mean_basin_volumes_Å3": {"Be": 2.5, "Si": 10.6, "As": 29.3, "P": 28.7}}, "structure": {"cell": {"a": 7.389, "b": 7.39, "c": 6.372, "beta": 125.22}, "sites": [["Be", "4a", 0, 0.133, 0], ["Si", "4a", 0.0134, 0.3807, 0.4999], ["As", "4a", 0.124, 0.1164, 0.7501], ["P", "4a", 0.1392, 0.3685, 0.2499]], "relaxed_in": "r²SCAN", "starting_structure": "a calculated one from the Open Quantum Materials Database"}, "ground_state": {"method": "r²SCAN", "program": "our DFT code", "energy_above_hull_meV_per_atom": 4, "magnetic_order": "none"}, "run_times": {"this_property": ["Our DFT code, r²SCAN single point with Bader charges (8 atoms, 245 k-points): 37 s on 4 vCPUs (Intel Xeon)."]}}